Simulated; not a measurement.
{"material": "LaIr₂ on AlGaN₂(000-1)", "family": "contacts to nitride semiconductors", "design": {"semiconductor": "AlGaN2", "face": "(000-1)", "contact": "LaIr2"}, "name": "LaIr₂ on AlGaN₂(000-1)", "semiconductor": "AlGaN2", "semiconductor_face": "(000-1)", "contact": "LaIr2", "contact_structure": "relaxed from COD 2310884", "contact_space_group": "Fd-3m", "spin": "none, so any magnetic order is left out", "terminating_element": null, "segregated_element": null, "method": "Periodic cells of alternating semiconductor and contact, each with two interfaces and its own orientation of the contact, which takes the strain. The learned potential PET-MAD chose each cell's endings and arrangement. Our DFT code then relaxed all but the semiconductor's middle in r²SCAN (PAW, 480 eV). A barrier joins r²SCAN's Fermi level to the bulk's HSE06 band edges through the electrostatic potential in that middle, with spin–orbit coupling in the valence edge. It is the named face's, and the interface energy is the mean of that face's and the opposite one's. The interface energy is against the bulk semiconductor and the strained contact, whose strain energy is the learned potential's, at the chemical potentials given, which are in the middle of any range that is left free, and against the pure element for any added atoms. That with no reservoir has each cell at the potentials that favour it least, of those that the two crystals allow with the difference between the two mixed elements held as given. A relaxation has settled once its forces are under 0.12 eV/Å and the next step promises under 0.03 eV, or once they are under 0.35 eV/Å and two steps have gained under 0.03 eV.", "check_against_measurements": {"summary": "This method failed its comparison with measurements on such contacts. Against published electron barriers of 13 contacts on GaN and AlN, it was 1.16 eV off (root mean square), though studies of n-type and p-type layers differ by more than that among themselves. Within one study, the difference between two contacts was 1.00 eV off, which is worse than the 0.42 eV of predicting none. AlGaN₂, BN, most compounds and interface energies are unchecked. That comparison came before the search was made to favour stoichiometric faces, and a rerun of most of its cases was still worse than predicting none. The calculated gaps of GaN and AlN are 3.15 and 5.61 eV, against a measured 3.43 (Liu et al., MRS Proceedings) and 6.02 (Physical Review B 82, 075208, 2010). So these values are this method's, and aren't known to be a real contact's.", "properties": {}}, "notes": ["across this face the ordered alloy is a stack of pure planes, and each face is tried with only three of its four endings, so which parent compound's layer the contact meets, and a surplus of up to a plane, needn't be a preference", "on this polar face the barrier is rough, as the potential's slope in the semiconductor's middle is followed in a straight line to the face", "every interface is clean and at 0 K; the search lets the outer 3 to 4 Å of each crystal mix, which for a reactive metal can take up most or all of the contact, as that may be only 11 Å thick", "the search is short and can miss the lowest arrangement, and the barriers have no image lowering or band bending", "the k-mesh is shifted to leave out the zone's centre, so states at a band's very edge aren't sampled; a negative barrier means that the Fermi level lies in the band, and its size is rough", "VASP supplied the band edges' small steps from the k-mesh to the true extrema, and the spin–orbit shift", "the two mixed elements' chemical potentials differ as the energies of formation of AlN and GaN do, or as nearly as the contact allows", "in choosing the cells, any more or less N than a stoichiometric face has was priced at whichever end of the semiconductor's range of chemical potentials favours it least", "AlGaN₂ is an ordered crystal, which stands for the alloy with equal parts", "the search could add or remove outer atoms, so the element that meets the contact needn't be the one that usually ends this face"], "caution": "Some of these results are doubtful; see the notes after them.", "electron_barrier_eV": 1.72, "hole_barrier_eV": 2.46, "hse06_band_gap_eV": 4.18, "interface_energy_J_per_m2": 1.33, "interface_energy_with_no_reservoir_J_per_m2": 2.25, "values_are": "means over the cells", "cells_without_a_result": 0, "barrier_standard_error_eV": 0.27, "barrier_standard_error_is": "from the 0.27 eV by which such a contact's cells usually scatter", "chemical_potentials_against_the_elements_eV": {"Al": -2.6, "Ga": -0.65, "N": -0.65, "La": -1.18, "Ir": -0.59}, "cells": [{"contact_face": "(111)", "contact_strains_percent": [0.0, 0.0], "area_angstrom2": 25.7, "formula": "Al14Ga13Ir11La8N27", "electron_barrier_eV": 1.72, "hole_barrier_eV": 2.46, "interface_energy_J_per_m2": 1.33, "rough_electron_barrier_at_the_opposite_face_eV": 2.0, "k_mesh": [6, 6, 1], "largest_force_eV_per_angstrom": 0.1, "relaxation_settled": true, "thickest_mixed_layer_angstrom": 1.8, "contact_atoms": 19, "contact_atoms_over_3.6_angstrom_from_the_semiconductors": 12, "structure_from_the_learned_potential": {"lattice_angstrom": [[4.718, 2.724, 0.0], [-4.718, 2.724, 0.0], [1.543, -0.905, 38.651]], "species": ["Ir", "Ir", "Ir", "La", "Ga", "La", "N", "N", "N", "Al", "Al", "Ga", "Ga", "N", "N", "N", "Ga", "Al", "Al", "Al", "N", "N", "N", "Ga", "Ga", "Ga", "N", "N", "N", "Al", "Al", "Al", "N", "N", "N", "Ga", "Ga", "Ga", "N", "N", "N", "Al", "Al", "Al", "N", "N", "N", "Ga", "Ga", "Ga", "N", "N", "N", "Al", "Al", "Al", "N", "N", "N", "La", "La", "Ir", "Ir", "Ir", "La", "Ir", "La", "Ir", "Ir", "Ir", "La", "Ir", "La"], "cartesian_positions_angstrom": [[-0.749, 4.145, -14.986], [-3.203, 2.731, -14.989], [-0.755, 1.315, -14.99], [1.57, 2.728, -13.602], [-1.574, 2.727, -13.066], [-4.72, 2.723, -11.418], [3.102, 3.678, -9.882], [-0.02, 3.565, -9.886], [1.639, 0.92, -9.885], [-1.573, 2.721, -10.405], [1.574, 2.722, -9.874], [-0.055, 3.674, -7.91], [1.565, 0.837, -7.909], [-1.571, 2.723, -7.245], [1.573, 2.723, -7.383], [0.002, 5.446, -7.244], [-1.506, 0.934, -7.907], [-1.572, 2.724, -5.349], [0.002, -0.0, -5.346], [1.573, 2.724, -5.409], [-3.146, 3.641, -4.828], [-1.581, 0.902, -4.828], [0.008, 3.627, -4.828], [-3.145, 3.632, -2.846], [-1.573, 0.908, -2.846], [0.0, 3.632, -2.846], [-1.573, 2.724, -2.178], [0.0, 0.0, -2.178], [1.573, 2.724, -2.178], [-1.573, 2.724, -0.286], [0.0, 0.0, -0.286], [1.573, 2.724, -0.286], [-3.145, 3.632, 0.286], [-1.573, 0.908, 0.286], [0.0, 3.632, 0.286], [-3.145, 3.632, 2.252], [-1.573, 0.908, 2.252], [0.0, 3.632, 2.252], [-1.573, 2.724, 2.919], [0.0, 0.0, 2.919], [1.573, 2.724, 2.919], [-1.572, 2.724, 4.808], [0.002, 0.001, 4.808], [1.574, 2.725, 4.808], [-3.144, 3.633, 5.392], [-1.572, 0.907, 5.392], [-0.001, 3.632, 5.391], [1.575, 0.914, 7.343], [-0.005, 3.633, 7.343], [3.148, 3.629, 7.343], [-1.578, 2.719, 8.019], [-4.71, 2.724, 8.02], [1.57, 2.733, 8.019], [-1.589, 2.676, 9.892], [-4.665, 2.736, 9.894], [1.538, 2.767, 9.892], [3.176, 3.61, 10.555], [1.579, 0.949, 10.555], [-0.036, 3.62, 10.555], [-1.574, 4.541, 12.32], [-0.004, 1.816, 13.001], [2.351, 3.246, 14.725], [-2.422, 3.15, 14.727], [0.049, 4.507, 14.732], [-0.014, 1.821, 16.428], [3.132, 1.818, 16.913], [-3.159, 1.822, 17.484], [-0.8, 3.18, 19.162], [-0.796, 0.467, 19.166], [1.552, 1.821, 19.173], [-3.169, 1.829, 20.762], [-0.022, 1.824, 21.463], [3.121, 1.828, 21.844]]}, "structure_relaxed_in_r2scan": {"lattice_angstrom": [[4.718, 2.724, 0.0], [-4.718, 2.724, 0.0], [1.586, -0.899, 38.827]], "species": ["Ir", "Ir", "Ir", "La", "Ga", "La", "N", "N", "N", "Al", "Al", "Ga", "Ga", "N", "N", "N", "Ga", "Al", "Al", "Al", "N", "N", "N", "Ga", "Ga", "Ga", "N", "N", "N", "Al", "Al", "Al", "N", "N", "N", "Ga", "Ga", "Ga", "N", "N", "N", "Al", "Al", "Al", "N", "N", "N", "Ga", "Ga", "Ga", "N", "N", "N", "Al", "Al", "Al", "N", "N", "N", "La", "La", "Ir", "Ir", "Ir", "La", "Ir", "La", "Ir", "Ir", "Ir", "La", "Ir", "La"], "cartesian_positions_angstrom": [[-0.756, 4.125, -15.208], [-3.173, 2.725, -15.206], [-0.758, 1.321, -15.208], [1.584, 2.724, -13.851], [-1.563, 2.724, -13.221], [-4.714, 2.725, -11.391], [3.088, 3.67, -9.885], [-0.003, 3.563, -9.882], [1.635, 0.94, -9.883], [-1.572, 2.725, -10.319], [1.572, 2.724, -10.358], [-0.0, 3.649, -7.934], [1.558, 0.899, -7.934], [-1.572, 2.724, -7.275], [1.573, 2.724, -7.277], [0.0, 5.448, -7.261], [-1.558, 0.9, -7.935], [-1.573, 2.723, -5.383], [0.001, -0.0, -5.372], [1.573, 2.725, -5.384], [-3.144, 3.634, -4.804], [-1.573, 0.907, -4.804], [-0.001, 3.631, -4.804], [-3.145, 3.632, -2.846], [-1.573, 0.908, -2.846], [0.0, 3.632, -2.846], [-1.573, 2.724, -2.178], [0.0, 0.0, -2.178], [1.573, 2.724, -2.178], [-1.573, 2.724, -0.286], [0.0, 0.0, -0.286], [1.573, 2.724, -0.286], [-3.145, 3.632, 0.286], [-1.573, 0.908, 0.286], [0.0, 3.632, 0.286], [-3.145, 3.632, 2.252], [-1.573, 0.908, 2.252], [0.0, 3.632, 2.252], [-1.573, 2.724, 2.919], [0.0, 0.0, 2.919], [1.573, 2.724, 2.919], [-1.573, 2.724, 4.811], [0.0, 0.0, 4.811], [1.572, 2.724, 4.811], [-3.145, 3.633, 5.386], [-1.572, 0.907, 5.386], [-0.002, 3.632, 5.386], [1.575, 0.912, 7.347], [-0.006, 3.632, 7.346], [3.147, 3.627, 7.347], [-1.578, 2.717, 8.006], [-4.711, 2.723, 8.007], [1.568, 2.732, 8.006], [-1.588, 2.673, 9.896], [-4.668, 2.737, 9.897], [1.533, 2.762, 9.895], [3.17, 3.603, 10.531], [1.582, 0.945, 10.53], [-0.04, 3.623, 10.532], [-1.581, 4.543, 12.317], [-0.005, 1.82, 13.131], [2.389, 3.256, 14.773], [-2.418, 3.166, 14.776], [0.057, 4.493, 14.755], [0.025, 1.827, 16.477], [3.17, 1.827, 16.938], [-3.118, 1.829, 17.509], [-0.753, 3.186, 19.164], [-0.761, 0.468, 19.166], [1.592, 1.823, 19.159], [-3.113, 1.824, 20.762], [0.032, 1.824, 21.442], [3.176, 1.824, 21.817]]}}], "notes_on_the_results": {"notes": ["in its cell the two crystals have mixed, so the interface isn't abrupt: the barrier there is that of the mixed layer found, and not of the contact's own crystal and face, and the interface energy includes the heat of that reaction, as far as this thin cell and short search let it go", "the search could add or remove atoms at the chemical potentials given, as if from a reservoir, and the interface energy includes what that gained; had the two crystals been their only source, with pure elements left over or the alloy's proportions shifted, the same cells would give 2.25 J/m², or less if those elements reacted in turn"]}, "run_times": ["structure search with the learned potential PET-MAD (73 atoms): 396 s on 16 vCPUs (AMD EPYC).", "r²SCAN relaxation in our DFT code (73 atoms): 178 s on 16 vCPUs (AMD EPYC).", "r²SCAN single point in our DFT code (73 atoms): 197 s on 16 vCPUs (AMD EPYC)."]}